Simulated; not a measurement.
{"formula": "C13H10F2N2O3", "space_group": "P-1", "property": "relaxed structure and formation energy", "method": {"name": "r²SCAN+rVV10", "program": "dft", "known_error": "On molecular and organic crystals with hydrogen in our tests, none with a Hubbard U, it put 14 formation energies 0.1 eV per atom below their measured enthalpies, and made volumes 5% too small, on average. Its competing phases and elements may have used any of our builds. Put on one zero, their energies agreed within 0.13 meV per atom in nine of ten, but about one magnetic run in fifty ended in another state."}, "notes": ["The hull is built from a list of measured and predicted phases of these elements, in the same method. Most of those were relaxed by a learned potential and then loosely by DFT, which in a few left the potential's cell as it was.", "The formation energy leaves out zero-point energy, which matters with so much hydrogen, and in our tests those of compounds rich in N–H bonds lay 0.06 to 0.19 eV per atom below their measured enthalpies.", "The cohesive energy is relative to free atoms, and not to free molecules.", "An organic compound can lie far above the hull and still keep, since its bonds change only over high barriers.", "The groups are judged by their atoms' distances, and leave out bonds to metals.", "A label such as C1 counts that element's sites, in the structure's order.", "The formation energy is relative to graphite, H₂ molecules, O₂ molecules, N₂ molecules and F₂ molecules.", "Our list of phases has no other structure of this formula, so none was compared.", "In a crystal of molecules, the gap in r²SCAN+rVV10 was typically 35 to 45% narrower than by G₀W₀ in our tests."], "values": {"formation_energy_eV_per_atom": -0.374, "energy_above_hull_meV_per_atom": 263, "cohesive_energy_eV_per_atom": 5.16, "band_gap_eV": 3.45, "gap_is_direct": false, "least_direct_gap_eV": 3.49, "density_g_per_cm3": 1.6, "volume_Å3_per_atom": 9.71, "magnetic_order": "none", "covalent_groups_of_non_metals_per_formula_unit": {"C6H6N2O": 1, "C7H4F2O2": 1}, "dimensions_of_bonding": 0, "is_polar": false, "nearest_neighbours_Å": {"H–N": 1.02, "C–H": 1.08, "H–O": 1.08, "C–O": 1.23, "C–N": 1.33, "C–F": 1.34, "C–C": 1.38}, "neighbours": {"C1": "1 O at 1.24 Å, 1 N at 1.33 Å (O–C–N 123°) and 1 C at 1.50 Å", "C2 and C8": "3 C at 1.39 to 1.50 Å", "C3, C4, C11, C12 and C13": "1 H at 1.08 Å and 2 C at 1.38 to 1.39 Å (C–C–C 118 to 121°)", "C5 and C6": "1 H at 1.08 Å, 1 N at 1.33 to 1.34 Å and 1 C at 1.38 to 1.39 Å (N–C–C 122°)", "C7": "2 O at 1.23 and 1.30 Å (124° apart) and 1 C at 1.49 Å", "C9 and C10": "1 F at 1.34 Å and 2 C at 1.38 to 1.40 Å", "H1 and H2": "1 N at 1.02 to 1.03 Å, facing 1 O at 1.82 to 1.91 Å (N–H···O 167 to 174°)", "H3, H4, H5, H6, H8, H9 and H10": "1 C at 1.08 Å", "H7": "1 O at 1.08 Å and 1 N at 1.46 Å", "O1 and O2": "1 C at 1.23 to 1.24 Å", "O3": "1 H at 1.08 Å and 1 C at 1.30 Å", "N1": "2 H at 1.02 and 1.03 Å (117° apart) and 1 C at 1.33 Å", "N2": "2 C at 1.33 and 1.34 Å (C–N–C 119°) and 1 H at 1.46 Å", "F1 and F2": "1 C at 1.34 Å"}, "lowest_mixture_of_other_formulas": [{"formula": "C", "share_of_atoms": 0.4}, {"formula": "NH4HCO3", "space_group": "Pccn", "share_of_atoms": 0.333, "formation_energy_eV_per_atom": -0.965, "structure_is_from": "the Materials Project"}, {"formula": "NH4HF2", "space_group": "Pmna", "share_of_atoms": 0.267, "formation_energy_eV_per_atom": -1.183, "structure_is_from": "the Materials Project"}], "energy_above_that_mixture_meV_per_atom": 263}, "structure": {"cell": {"a": 6.939, "b": 7.557, "c": 12.494, "alpha": 73.51, "beta": 83.92, "gamma": 68.05}, "sites": [["C", "2i", 0.0398, 0.2408, 0.118], ["C", "2i", 0.0854, 0.0503, 0.2078], ["C", "2i", 0.1132, 0.88, 0.1759], ["C", "2i", 0.1094, 0.0348, 0.3198], ["C", "2i", 0.1673, 0.7009, 0.2564], ["C", "2i", 0.1639, 0.8493, 0.3948], ["C", "2i", 0.2879, 0.3533, 0.6083], ["C", "2i", 0.3486, 0.1498, 0.6855], ["C", "2i", 0.3608, 0.986, 0.6502], ["C", "2i", 0.3947, 0.1091, 0.7981], ["C", "2i", 0.416, 0.7959, 0.7194], ["C", "2i", 0.4487, 0.9222, 0.871], ["C", "2i", 0.46, 0.7655, 0.8305], ["H", "2i", 0.0593, 0.4607, 0.912], ["H", "2i", 0.0827, 0.5824, 0.7727], ["H", "2i", 0.0928, 0.888, 0.0897], ["H", "2i", 0.0906, 0.162, 0.3494], ["H", "2i", 0.1905, 0.5641, 0.2358], ["H", "2i", 0.1874, 0.8267, 0.4826], ["H", "2i", 0.2756, 0.4981, 0.4485], ["H", "2i", 0.4169, 0.6777, 0.6862], ["H", "2i", 0.4982, 0.3822, 0.1136], ["H", "2i", 0.4845, 0.9002, 0.957], ["O", "2i", 0.0755, 0.2346, 0.0194], ["O", "2i", 0.1944, 0.5031, 0.6401], ["O", "2i", 0.3435, 0.3541, 0.5054], ["N", "2i", 0.0327, 0.5912, 0.8511], ["N", "2i", 0.1938, 0.6863, 0.3634], ["F", "2i", 0.3065, 0.0141, 0.5455], ["F", "2i", 0.3938, 0.2574, 0.8373]], "relaxed_in": "r²SCAN+rVV10", "before_relaxation": {"source": "a measured one from the Crystallography Open Database", "space_group": "P-1", "cell": {"a": 7.276, "b": 7.688, "c": 12.595, "alpha": 73.58, "beta": 84.33, "gamma": 66.37}, "sites": [["C", "2i", 0.0358, 0.2421, 0.1177], ["C", "2i", 0.0834, 0.0513, 0.2073], ["C", "2i", 0.1051, 0.8841, 0.1769], ["C", "2i", 0.1145, 0.0343, 0.3178], ["C", "2i", 0.1596, 0.7061, 0.2568], ["C", "2i", 0.1698, 0.8501, 0.3924], ["C", "2i", 0.284, 0.354, 0.608], ["C", "2i", 0.3477, 0.1488, 0.6848], ["C", "2i", 0.3553, 0.9893, 0.6502], ["C", "2i", 0.4005, 0.1053, 0.7954], ["C", "2i", 0.4111, 0.7998, 0.7185], ["C", "2i", 0.4565, 0.9189, 0.8673], ["C", "2i", 0.4615, 0.7669, 0.8277], ["H", "2i", 0.066, 0.478, 0.9038], ["H", "2i", 0.079, 0.584, 0.7855], ["H", "2i", 0.087, 0.888, 0.1042], ["H", "2i", 0.101, 0.138, 0.3438], ["H", "2i", 0.176, 0.588, 0.2392], ["H", "2i", 0.195, 0.831, 0.4688], ["H", "2i", 0.2824, 0.4686, 0.4653], ["H", "2i", 0.41, 0.7, 0.6892], ["H", "2i", 0.492, 0.371, 0.1218], ["H", "2i", 0.492, 0.899, 0.938], ["O", "2i", 0.0718, 0.2358, 0.0206], ["O", "2i", 0.1913, 0.5003, 0.6402], ["O", "2i", 0.3394, 0.3548, 0.507], ["N", "2i", 0.0381, 0.5919, 0.8516], ["N", "2i", 0.1932, 0.689, 0.363], ["F", "2i", 0.2978, 0.0204, 0.546], ["F", "2i", 0.4033, 0.2509, 0.8341]]}}, "measured": ["Measured at 150 K: a = 7.276 Å, b = 7.688 Å, c = 12.595 Å, α = 73.58°, β = 84.33° and γ = 66.37° (Chem.Commun., 2014; COD 7111802). The relaxed volume is 5.9% smaller. In the measured cell, the relaxed fractional coordinates put every atom but H within 0.09 Å of its measured place, and every H within 0.26 Å. A measured place of H is often rough, above all where it was found with X-rays, which hardly see H and put it too near the atom that it is bonded to."], "notes_on_the_results": {"notes": ["DFT reaches this structure both by itself and after a learned potential has taken the relaxation's first steps. No distortion of lower symmetry was looked for, except any that an order of spins or orbitals brings, so the crystal may be unstable against one.", "Its volume ends 6% smaller than in the measured structure from which it began. The calculation leaves out thermal and zero-point expansion.", "The strongest bonds, judged by their lengths, form separate C₁₃H₁₀O₃N₂F₂ groups, and the shortest contact between those is H–O at 1.82 Å. Between atoms other than H it is F–F at 2.76 Å.", "No moments survive from a start with parallel spins.", "The band gap is indirect, from the zone-boundary point k = (0.5, 0, 0) to the zone-boundary point k = (0.5, 0.5, 0). The least direct gap lies at a point near k = (0.5, 0.42, −0.2). Here k is in the reciprocal axes of the conventional cell."]}, "run_times": {"relaxation_and_ground_state": ["The learned potential PET-MAD, first guess at the structure, which DFT may not use (60 atoms): 35 s on 4 vCPUs (Intel Xeon).", "r²SCAN+rVV10 single point, 2 runs (60 atoms, 18 k-points, spin-polarised): 11 to 34 s each on 16 vCPUs.", "r²SCAN+rVV10 relaxation, 4 runs (60 atoms): from 12 s (18 k-points, 2 steps) to 37 s (18 k-points, 16 steps) on 16 vCPUs (AMD EPYC), summing to 99 s.", "r²SCAN+rVV10 single point with band energies, 3 runs (60 atoms, 18 k-points): from 11 s (bands at 15 k-points) to 31 s (bands at 95 k-points) on 16 vCPUs (AMD EPYC), summing to 57 s.", "Together these used 56 vCPU-minutes."]}}